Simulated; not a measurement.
{"formula": "TlRuO3", "space_group": "R-3", "property": "Mössbauer parameters", "of": {"nucleus": "99Ru"}, "method": {"name": "r²SCAN+rVV10", "program": "dft", "known_error": "In our tests its isomer shifts missed 11 measured ones by 0.06 mm/s on average, of a range of 1.9."}, "notes": ["The parameters are for atoms at rest. Velocities are for the γ ray of 89.4 keV. The coupling is eQVzz, for the excited level's tabulated quadrupole moment Q of +231 mb (Stone, IAEA, INDC(NDS)-0833, 2021).", "The hyperfine field rests on the calculated magnetic order, leaves out its orbital and dipolar parts, which can be as large, and isn't given as a value. In our tests on two oxides, with parallel spins, it was 0.9 and 2.9 times the measured one.", "The isomer shift is against Ru metal, from the density at the nucleus by a straight line that is fitted to the measured shifts of 11 sites. Four of those are complex ions, which we calculated in salts of our own choice. We haven't compared this nucleus's calculated couplings with measured ones.", "Spin–orbit coupling is left out, which can move the gradients at and beside Tl. In our tests it moved some heavy elements' by next to nothing, and Bi's in Bi₂Se₃ by over half.", "The gradients are those of the magnetic state, whose order, uneven filling of the orbitals or slight distortion can give a site a gradient or an asymmetry that the structure's symmetry forbids.", "The gradient at Ru depends on how its open d shell is filled, which spin–orbit coupling, left out here, can change. In our tests on four salts of Fe with nearly degenerate d orbitals, the splittings were mostly 1.6 to 3 times too large.", "The remaining notes are on the crystal's structure and ground state.", "Without a U, the gap in r²SCAN+rVV10 of a compound with moments on an open d shell can be several times too narrow.", "The magnetic orders were compared without spin–orbit coupling, which is strong on Ru, and can change which is lowest.", "r²SCAN+rVV10 can choose the wrong magnetic order, or give one to a crystal that really has none."], "caution": "The crystal's structure or ground state is in some doubt; see the notes after the results.", "values": {"sites": {"Ru": {"isomer_shift_mm_per_s": 0.0, "quadrupole_coupling_mm_per_s": 0.45, "Vzz_1e21_V_per_m2": 5.83, "asymmetry": 0, "Vzz_axis": "along c", "contact_hyperfine_field_T": null}}}, "structure": {"cell": {"a": 5.26, "c": 19.741}, "sites": [["Tl", "6c", 0, 0, 0.1251], ["Ru", "6c", 0, 0, 0.3335], ["O", "18f", 0.0002, 0.3848, 0.9466]], "relaxed_in": "r²SCAN+rVV10", "starting_structure": "a calculated one from the Alexandria database"}, "ground_state": {"method": "r²SCAN+rVV10", "program": "dft", "energy_above_hull_meV_per_atom": 27, "magnetic_order": "antiferromagnetic"}, "notes_on_the_results": {"notes": ["At Ru the calculation gives a contact hyperfine field of size 51.3 T.", "By Löwdin's projections, Ru's d orbitals hold 6.02 electrons, and dxy + dx²−y² − (dxz + dyz)/2 − dz² is +0.10, with z along the axis of Vzz. These counts move charge from anions to cations, so they compare only between sites with like neighbours, and to about 0.03 electron. A positive imbalance makes Vzz more positive, but uneven p orbitals, which aren't counted, often outweigh it.", "The remaining notes are on the crystal's structure and ground state.", "Learned potentials relaxed some other structures of this formula and put them higher, and DFT didn't calculate them, so one may still be lower."]}, "run_times": {"this_property": ["r²SCAN+rVV10 single point with electric field gradients (10 atoms, 245 k-points, spin-polarised): 28 s on 16 vCPUs (AMD EPYC).", "r²SCAN+rVV10 single point (10 atoms, 245 k-points, spin-polarised): 26 s on 16 vCPUs (AMD EPYC).", "Together these used 14 vCPU-minutes."]}}